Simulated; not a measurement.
{"material": "amorphous SiO₂/largely crystalline HfO₂ with an oxide layer of 75% Dy and 25% Al", "family": "dipole layers between amorphous silica and largely crystalline hafnia", "design": {"dopant": "Dy", "codopant": "Al", "share": 25}, "added_cations_1e14_per_cm2": {"Al": 1.81, "Dy": 5.44}, "method": "Learned potentials made this structure. NEP89 quenched the two films, and PET-MAD relaxed them, and then, with every mass set to 25 u, melted the middle of the stack at 5000 K, held it at 3200 K for 4.5 ps, cooled it to 1400 K in 9 ps and then to 100 K, and relaxed it. r²SCAN in our DFT code at 500 eV (PAW, Γ point, dipole correction) then relaxed it for up to 12 steps, towards 0.12 eV/Å. Atoms tagged 0 stayed where the potentials put them, and those tagged 2 moved as one body. The undoped stacks' and crystalline oxides' values were calculated beforehand in our DFT code, with the same PAW files. A threshold shift is the vacuum step of a blank, which is the same stack with a layer of HfO₂, less this stack's. The learned potential is poor for open 4f shells, so it melted Y in place of Dy, and only the DFT relaxation tells the two apart. There Dy is trivalent, with its 4f electrons held in the core, so their levels are left out of the gap.", "check_against_measurements": "This method missed its check: for six elements, differences between mean shifts were 0.32 V off, where 0.25 was allowed and predicting no change gives 0.44. That supports a large change's direction, and not its size. The other quantities are unchecked. Measured with Al alone, in other stacks: +40 mV for each 10¹⁴/cm² (Suarez-Segovia et al., IEEE Electron Device Letters), and +0.12 V for 0.56 nm of its oxide (Zheng et al., IEEE Transactions on Electron Devices, 2022). Measured with Dy alone, in other stacks: about −0.25 V from a 1 nm cap, of which an unknown share reached the interface (Van Elshocht et al., Journal of Vacuum Science and Technology B 27, 209, 2009).", "limits": "There is no silicon channel, gate metal or fixed charge, and the layer was put at the interface by hand. The potentials have no explicit long-range electrostatics. PET-MAD's energies favour large dipoles more than r²SCAN's do, so it probably exaggerates differences between layers. The slab's free faces can set its gap. The melt's height is fixed by an assumed volume for each oxide, which the added thickness mostly repeats.", "note": "This is one small glass. Its step scatters from glass to glass by 0.6 to 1.2 V, depending on the layer, so only the mean of many is a prediction. A state's shares are as our DFT code divides it among the atoms, and another division would give other shares.", "caution": "Some of these results are doubtful; see the notes after them.", "zero_of_the_shifts": "The blank only adds HfO₂ to HfO₂, which should shift nothing, yet its vacuum step lies 0.26 ± 0.05 V from that of the stack with no layer, for an unknown cause. So the zero of these shifts is unsure by about that much, and those from the blank were mostly more negative than the measured ones.", "threshold_shift_of_all_cells_V": {"mean": -0.287, "standard_error": 0.082, "cells": 128, "mean_from_the_stack_with_no_layer": -0.023}, "r2SCAN": {"vacuum_step_hafnia_less_silica_eV": -1.365, "slab_gap_eV": 3.976, "highest_filled_state_shares": {"O": 0.95, "Si": 0.0, "Hf": 0.03, "Dy": 0.02, "Al": 0.0}, "lowest_empty_state_shares": {"O": 0.41, "Si": 0.0, "Hf": 0.56, "Dy": 0.03, "Al": 0.0}, "threshold_shift_V": -0.195, "largest_force_left_eV_per_angstrom": 1.356, "dopants": {"Al": {"effective_coordination_number": 3.86, "oxygen_bond_angstrom": 1.759, "share_of_its_oxygens_on_Si": 0.62, "share_of_its_oxygens_on_Hf": 0.38}, "Dy": {"effective_coordination_number": 4.91, "oxygen_bond_angstrom": 2.245, "share_of_its_oxygens_on_Si": 0.38, "share_of_its_oxygens_on_Hf": 0.62}}, "Si_O_Si_bridges": 42, "oxygens_on_one_Si": 12, "O_O_bonds": 0}, "structure_from_the_learned_potentials": {"cell_angstrom": [10.5, 10.5, 29.0], "elements": "O O Si O O O O Si Si O O Si O O O Si O O Si Si Si O O Si O O O Si O O Si Si O O O O O Si Si O O O Si Si O O Si O O Si O O O O O O O O O Si O Si Si O O O O Si Si O O Si O Hf O Hf O Hf Hf O O Hf Hf O O O O Hf O O O O O O O Hf O Hf O Hf O Hf O O Hf O O Hf O O O Hf O Hf O O O O O Hf O O O Hf O O O O Hf Hf O Hf Hf Hf O O O Hf O O O O O Hf Dy Al O O O O Dy O Dy O O O O Dy O O Al Dy O Dy", "tags": "01110100010100111001001000001100110001001010111011101010000110101111011111221112112122221122211211111212211122222222111112111212122112122221122211111111111111111111", "positions_angstrom": [[2.293, 9.936, 7.174], [8.022, 0.504, 9.521], [4.172, 8.63, 14.49], [3.368, 4.532, 10.973], [10.026, 10.475, 7.379], [1.09, 5.8, 12.245], [7.614, 9.796, 6.07], [3.198, 8.731, 6.58], [0.568, 2.601, 8.647], [1.578, 0.544, 11.587], [9.346, 1.275, 5.282], [4.061, 0.971, 10.859], [1.461, 1.271, 8.655], [9.196, 4.045, 5.414], [5.496, 5.395, 15.422], [6.227, 6.52, 9.783], [8.94, 7.617, 15.493], [6.15, 9.936, 8.226], [1.002, 10.329, 8.073], [3.92, 5.566, 15.176], [3.392, 6.002, 7.456], [3.493, 7.612, 7.732], [6.761, 7.0, 12.986], [0.441, 7.893, 5.779], [5.853, 1.203, 6.264], [0.282, 7.858, 7.421], [1.754, 5.787, 7.522], [6.083, 5.442, 6.721], [7.719, 6.846, 10.461], [5.687, 0.712, 10.785], [0.398, 6.431, 8.231], [9.341, 2.633, 6.203], [6.024, 5.294, 10.911], [3.65, 2.196, 9.843], [2.081, 8.043, 5.507], [0.166, 2.857, 7.105], [4.703, 9.292, 6.098], [3.161, 3.777, 9.599], [6.062, 10.117, 6.609], [10.09, 9.16, 5.198], [1.499, 3.145, 12.527], [6.029, 2.026, 8.725], [4.013, 8.407, 11.189], [9.2, 10.286, 5.974], [0.827, 9.511, 9.48], [1.568, 3.728, 9.214], [0.561, 9.898, 11.037], [9.614, 5.577, 7.636], [9.672, 0.146, 11.315], [2.057, 1.603, 12.72], [9.852, 2.394, 9.689], [6.267, 6.156, 8.164], [6.571, 1.108, 14.538], [4.55, 5.86, 6.254], [3.637, 9.895, 10.591], [10.116, 6.56, 5.267], [7.469, 5.895, 5.948], [5.995, 3.833, 6.725], [8.076, 2.392, 7.183], [6.449, 0.595, 9.344], [3.702, 1.535, 12.382], [9.087, 5.544, 6.059], [8.931, 1.356, 10.542], [3.85, 4.76, 8.426], [0.562, 8.447, 11.784], [2.766, 7.396, 10.961], [5.212, 7.742, 10.284], [1.201, 7.06, 11.209], [6.465, 2.39, 7.207], [8.101, 2.214, 11.579], [0.485, 6.592, 9.814], [7.244, 6.004, 11.845], [6.45, 4.731, 20.093], [8.391, 0.544, 19.662], [4.68, 0.543, 21.792], [8.172, 1.805, 23.371], [2.961, 9.785, 20.161], [1.113, 5.925, 19.683], [3.19, 3.421, 18.205], [6.418, 2.956, 23.8], [8.002, 10.058, 17.951], [8.292, 1.357, 15.73], [9.918, 4.39, 22.269], [10.254, 1.655, 19.42], [4.68, 5.792, 21.787], [9.925, 0.514, 23.746], [1.169, 0.548, 21.788], [4.674, 7.052, 23.369], [1.026, 4.496, 18.058], [3.544, 7.221, 15.122], [9.928, 8.205, 23.798], [8.176, 8.521, 21.985], [4.677, 8.519, 21.98], [6.405, 10.136, 20.091], [7.904, 2.429, 19.234], [4.673, 1.805, 23.371], [4.944, 2.392, 18.941], [4.655, 6.11, 19.594], [5.652, 8.838, 15.146], [6.492, 3.573, 18.294], [6.436, 7.303, 20.002], [1.17, 1.805, 23.37], [10.008, 7.052, 19.458], [1.169, 3.272, 21.979], [1.171, 7.056, 23.365], [2.743, 7.028, 19.307], [9.89, 2.311, 16.771], [9.699, 3.347, 18.482], [6.429, 0.514, 23.743], [4.672, 3.266, 21.977], [2.922, 5.763, 23.731], [9.925, 9.642, 22.272], [8.168, 5.798, 21.788], [2.921, 4.386, 22.266], [8.17, 3.271, 21.981], [1.164, 5.796, 21.785], [3.172, 2.1, 16.665], [2.951, 4.576, 20.066], [4.829, 10.134, 17.949], [9.608, 8.474, 16.997], [1.591, 1.18, 14.16], [2.922, 8.203, 23.797], [2.572, 1.718, 19.306], [4.428, 0.632, 19.676], [9.895, 4.576, 20.163], [6.423, 5.763, 23.744], [8.214, 4.754, 18.053], [6.422, 8.204, 23.802], [6.394, 8.696, 18.519], [6.428, 9.638, 22.274], [8.18, 0.547, 21.79], [1.188, 0.232, 19.647], [8.191, 6.159, 19.604], [6.421, 4.39, 22.271], [6.752, 2.208, 16.819], [9.92, 2.956, 23.798], [2.922, 0.513, 23.739], [8.174, 7.052, 23.373], [2.921, 2.954, 23.796], [7.921, 7.501, 17.919], [9.911, 9.773, 20.172], [1.174, 8.522, 21.975], [9.919, 5.764, 23.741], [2.925, 9.638, 22.272], [1.149, 0.935, 16.149], [1.134, 5.493, 16.455], [0.215, 4.887, 15.175], [1.277, 9.866, 17.803], [3.301, 9.733, 15.366], [4.892, 7.462, 17.988], [4.923, 0.784, 16.003], [2.887, 5.115, 16.402], [6.89, 2.772, 13.094], [8.091, 4.831, 12.595], [3.454, 4.882, 13.806], [9.662, 10.28, 15.894], [0.897, 7.187, 16.991], [10.064, 4.166, 13.394], [8.702, 2.656, 14.309], [4.78, 4.727, 18.116], [2.484, 4.659, 12.411], [6.927, 7.052, 15.055], [4.158, 8.61, 12.844], [2.886, 8.255, 17.374]]}, "structure_after_r2SCAN": {"cell_angstrom": [10.5, 10.5, 29.0], "elements": "O O Si O O O O Si Si O O Si O O O Si O O Si Si Si O O Si O O O Si O O Si Si O O O O O Si Si O O O Si Si O O Si O O Si O O O O O O O O O Si O Si Si O O O O Si Si O O Si O Hf O Hf O Hf Hf O O Hf Hf O O O O Hf O O O O O O O Hf O Hf O Hf O Hf O O Hf O O Hf O O O Hf O Hf O O O O O Hf O O O Hf O O O O Hf Hf O Hf Hf Hf O O O Hf O O O O O Hf Dy Al O O O O Dy O Dy O O O O Dy O O Al Dy O Dy", "tags": "01110100010100111001001000001100110001001010111011101010000110101111011111221112112122221122211211111212211122222222111112111212122112122221122211111111111111111111", "positions_angstrom": [[2.293, 9.936, 7.174], [8.063, 0.43, 9.395], [4.666, 8.789, 14.178], [3.499, 4.449, 10.945], [10.026, 10.475, 7.379], [1.277, 5.819, 12.18], [7.614, 9.796, 6.07], [3.198, 8.731, 6.58], [0.568, 2.601, 8.647], [1.461, 0.483, 11.761], [9.346, 1.275, 5.282], [4.074, 0.991, 10.738], [1.461, 1.271, 8.655], [9.196, 4.045, 5.414], [5.552, 5.475, 15.471], [6.224, 6.701, 9.703], [9.314, 8.145, 15.22], [6.15, 9.936, 8.226], [1.002, 10.329, 8.073], [4.037, 5.816, 14.918], [3.392, 6.002, 7.456], [3.493, 7.612, 7.732], [7.096, 6.978, 13.089], [0.441, 7.893, 5.779], [5.853, 1.203, 6.264], [0.282, 7.858, 7.421], [1.754, 5.787, 7.522], [6.083, 5.442, 6.721], [7.675, 7.233, 10.302], [5.664, 0.619, 10.714], [0.398, 6.431, 8.231], [9.341, 2.633, 6.203], [6.105, 5.546, 10.901], [3.669, 2.191, 9.713], [2.081, 8.043, 5.507], [0.166, 2.857, 7.105], [4.703, 9.292, 6.098], [3.161, 3.758, 9.559], [6.062, 10.117, 6.609], [10.09, 9.16, 5.198], [1.534, 3.158, 12.547], [6.029, 2.026, 8.725], [4.066, 8.556, 11.028], [9.2, 10.286, 5.974], [0.775, 9.554, 9.507], [1.554, 3.734, 9.248], [0.459, 9.9, 11.066], [9.614, 5.577, 7.636], [9.58, 0.191, 11.34], [2.101, 1.609, 12.708], [9.858, 2.395, 9.688], [6.267, 6.156, 8.164], [6.064, 1.806, 13.972], [4.55, 5.86, 6.254], [3.511, 9.988, 10.427], [10.116, 6.56, 5.267], [7.469, 5.895, 5.948], [5.995, 3.833, 6.725], [8.076, 2.392, 7.183], [6.482, 0.587, 9.317], [3.691, 1.58, 12.239], [9.087, 5.544, 6.059], [8.874, 1.344, 10.442], [3.85, 4.76, 8.426], [0.51, 8.433, 11.785], [2.82, 7.52, 11.012], [5.144, 7.874, 10.016], [1.271, 7.117, 11.193], [6.465, 2.39, 7.207], [7.811, 2.207, 11.199], [0.538, 6.612, 9.812], [7.436, 6.311, 11.669], [6.178, 5.708, 19.343], [7.976, 1.542, 18.929], [4.306, 1.529, 21.092], [7.798, 2.791, 22.671], [2.612, 10.692, 19.468], [0.818, 6.91, 18.857], [2.784, 4.272, 17.773], [6.044, 3.942, 23.1], [7.569, 11.026, 17.25], [7.709, 1.921, 15.236], [9.544, 5.376, 21.569], [10.007, 2.515, 18.38], [4.305, 6.779, 21.087], [9.551, 1.5, 23.045], [0.794, 1.534, 21.088], [4.3, 8.038, 22.668], [0.707, 5.246, 17.467], [3.86, 7.392, 14.527], [9.553, 9.192, 23.098], [7.801, 9.507, 21.285], [4.303, 9.506, 21.28], [6.047, 11.096, 19.355], [7.57, 3.443, 18.496], [4.299, 2.791, 22.671], [4.629, 3.338, 18.352], [4.326, 7.085, 19.0], [6.07, 8.841, 15.0], [6.024, 4.517, 17.354], [6.11, 8.329, 19.301], [0.795, 2.792, 22.67], [9.661, 8.104, 18.599], [0.795, 4.258, 21.279], [0.797, 8.042, 22.665], [2.483, 8.044, 18.875], [9.153, 3.202, 16.089], [9.27, 4.309, 17.722], [6.054, 1.501, 23.043], [4.298, 4.253, 21.276], [2.547, 6.749, 23.03], [9.551, 10.628, 21.572], [7.794, 6.784, 21.088], [2.546, 5.372, 21.566], [7.795, 4.257, 21.281], [0.789, 6.782, 21.085], [2.618, 2.855, 16.344], [2.478, 5.552, 19.461], [4.369, 11.016, 17.248], [9.468, 9.259, 16.717], [2.06, 1.303, 14.287], [2.548, 9.189, 23.096], [2.242, 2.653, 18.954], [4.11, 1.563, 18.978], [9.463, 5.63, 19.409], [6.048, 6.749, 23.044], [7.8, 5.748, 17.173], [6.048, 9.191, 23.102], [6.006, 9.62, 17.705], [6.054, 10.624, 21.574], [7.806, 1.534, 21.09], [0.854, 1.172, 19.044], [7.773, 7.069, 18.911], [6.046, 5.376, 21.571], [6.18, 2.855, 16.257], [9.546, 3.943, 23.098], [2.548, 1.5, 23.039], [7.8, 8.039, 22.672], [2.547, 3.94, 23.096], [7.562, 8.387, 17.217], [9.506, 10.801, 19.482], [0.8, 9.508, 21.274], [9.544, 6.75, 23.04], [2.551, 10.624, 21.571], [0.487, 1.879, 15.852], [0.997, 6.177, 15.89], [-0.057, 5.464, 14.777], [0.873, 10.664, 17.215], [3.725, 9.93, 14.856], [4.563, 8.312, 17.342], [4.151, 1.655, 15.202], [2.679, 5.581, 15.844], [6.673, 3.34, 12.453], [8.425, 5.041, 11.919], [3.767, 4.81, 13.636], [9.314, 11.053, 15.428], [0.986, 7.756, 16.738], [10.05, 4.345, 13.073], [8.397, 3.047, 13.731], [4.306, 5.645, 17.659], [2.611, 4.628, 12.368], [7.387, 7.141, 15.221], [4.684, 8.849, 12.525], [2.691, 9.24, 16.856]]}, "notes_on_the_results": {"known_limit": "Where our DFT code holds a lanthanide's 4f shell in the core, it uses pslibrary's PAW files with an added f projector. That projector was set by agreement with VASP, so a repeat in VASP isn't wholly independent. "}, "run_times": ["melt and quench of 2 cells with the learned potential PET-MAD, 64 runs (164 atoms): 2,226 to 5,604 s each on 4 vCPUs (AMD EPYC, Intel Xeon).", "r²SCAN relaxation in our DFT code, 128 runs (164 atoms): 126 to 999 s each on 16 vCPUs (AMD EPYC, Intel Xeon).", "HSE06 single point in our DFT code, 4 runs (164 atoms): 630 to 1,630 s each on 16 vCPUs (AMD EPYC, Intel Xeon)."]}